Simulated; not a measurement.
{"formula": "CoIr6Pt", "space_group": "C2/m", "property": "Bader charges", "method": {"name": "r²SCAN, with Bader's analysis of the density", "program": "our DFT code", "known_error": "In our tests on over 100 crystals, our DFT code's and VASP's mean charges of an element differed by 0.01 e in the median, and by about 0.3 e at most, in perchlorates, where our DFT code's match a calculation with all the electrons."}, "notes": ["Sites are numbered by element in the order of the structure's list, and are given only where an element's atoms differ by 0.05 e or more.", "A Bader charge is not an oxidation state: in a salt it's usually smaller, and in an alloy it also counts how the atoms share the space.", "Our own script averages the atoms' charges, and gives any maximum of the density on a bond between two like atoms of a non-metal or metalloid to those atoms.", "Electrons between the atoms, as in an electride, count as an atom's unless the density has a maximum there.", "The values leave out spin–orbit coupling.", "The remaining notes are on the crystal's structure and ground state.", "r²SCAN puts the magnetic metals Cr, Fe and Co too low in energy beside many of their compounds, so one that has been made can seem unstable, most of all where that element is among its competing phases.", "r²SCAN can give a metal moments that are too large, or that the real one lacks, and can choose the wrong order."], "structure": {"cell": {"a": 8.542, "b": 3.827, "c": 7.655, "beta": 116.54}, "sites": [["Co", "2a", 0, 0, 0], ["Ir", "4i", 0.245, 0, 0.3668], ["Ir", "4i", 0.2539, 0, 0.8814], ["Ir", "4i", 0.4999, 0, 0.2457], ["Pt", "2c", 0, 0, 0.5]], "relaxed_in": "r²SCAN", "starting_structure": "a calculated one from the Alexandria database"}, "values": {"mean_charges_e": {"Co": 0.6, "Ir": -0.07, "Pt": -0.16}, "charges_of_unlike_sites_e": {"Ir1": -0.05, "Ir2": -0.13, "Ir3": -0.04}, "mean_basin_volumes_Å3": {"Co": 9.3, "Ir": 14.7, "Pt": 14.5}}, "ground_state": {"method": "r²SCAN", "program": "our DFT code", "energy_above_hull_meV_per_atom": 69, "magnetic_order": "ferromagnetic"}, "run_times": {"this_property": ["Our DFT code, r²SCAN single point with Bader charges (8 atoms, 864 k-points, spin-polarised): 84 s on 16 vCPUs (AMD EPYC)."]}}